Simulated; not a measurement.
{"formula": "Ti2PtCuGa2", "space_group": "P-6m2", "property": "magnetic moments under pressure", "method": {"name": "r²SCAN, from cells of slightly less and more volume with the shape and atoms relaxed, at 0 K", "program": "dft", "known_error": "In our tests of r²SCAN on three strongly magnetic metals, the net moment's fall with pressure was within 12% of the measured one in two of them, but three times too small in YFe₂, and in 29 crystals whose d ln m/d ln V was 1 or more, another meta-GGA found no magnetic order in half, and typically differed by a factor of two in the rest."}, "notes": ["The values leave out spin–orbit coupling.", "The remaining notes are on the crystal's structure and ground state.", "r²SCAN can give a metal moments that are too large, or that the real one lacks, and can choose the wrong order."], "caution": "The crystal's structure or ground state is in some doubt; see the notes after the results.", "structure": {"cell": {"a": 4.279, "c": 5.67}, "sites": [["Ti", "2g", 0, 0, 0.2468], ["Pt", "1c", "1/3", "2/3", 0], ["Cu", "1f", "2/3", "1/3", 0.5], ["Ga", "1d", "1/3", "2/3", 0.5], ["Ga", "1e", "2/3", "1/3", 0]], "relaxed_in": "r²SCAN", "starting_structure": "a calculated one from the Open Quantum Materials Database"}, "values": {"log_moment_slope_with_log_volume": 0.55, "hydrostatic_bulk_modulus_GPa": 149}, "ground_state": {"method": "r²SCAN", "program": "dft", "energy_above_hull_meV_per_atom": 21, "magnetic_order": "ferromagnetic", "kind_of_order_is_decided_in_this_method": false}, "notes_on_the_results": {"notes": ["With 2% less and more volume (steps of 0.02 in ln V), and the shape and atoms relaxed, in the same magnetic order, the pressure changes by +3.12 and −2.84 GPa, which is a bulk modulus of 149 GPa. Each 1% of volume changes a by 0.25% and c by 0.49%.", "The integral of the spin density's size, which is 0.30 μB per atom, changes by −1.06% when squeezed and by +1.13% when stretched, so d ln m/d ln V is 0.55. The net moment changes by −0.011 and +0.012 μB per formula unit.", "The remaining notes are on the crystal's structure and ground state.", "The magnetic order is undecided, since the lowest states are too close to rank with confidence."]}, "run_times": {"this_property": ["r²SCAN relaxation in a fixed cell, 5 runs (6 atoms, 1,296 k-points, spin-polarised): from 11 s (1 step) to 19 s (3 steps) on 16 vCPUs (AMD EPYC), summing to 73 s."]}}